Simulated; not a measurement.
{"formula": "BaLa4Sb5", "space_group": "Immm", "property": "orbital make-up of the electronic states", "method": {"name": "r²SCAN+rVV10, with Löwdin's projections of the states", "program": "our DFT code", "known_error": "In our tests on 61 crystals, our DFT code and VASP agreed within 0.05 eV on a centre and 1 point on a share nine times in ten, but another choice of orbitals often changes a share by 10 to 60% of itself, and typically moves a centre by 0.1 eV, or by 0.3 for an early metal's d and 0.7 for a metal's p."}, "notes": ["Our DFT code projects the states on free atoms' orbitals, made orthogonal by Löwdin's method, and our own script averages over energy, so counts and shares are approximate.", "A shell's centre is the mean energy of the middle 80% of its filled states, over all its element's atoms, and its marks are the means around their 10% and 90% points. Its count includes its share of the bonds, so a formally empty shell has one too.", "Energies are from the Fermi level, and states are counted down to −12 eV, or −17 for Ba 5p, La 5d, Sb 5s and Sb 5p. A shell may have gaps between its marks, so its centre is a mean and needn't be a level. Weight in a distant band can pull a mark far out, and the centre too.", "Densities of states are of both spins, and are converged to about 5%, except beside narrow peaks and in dips. Those at the Fermi level are averaged over about 0.1 eV, so beside a steep edge they take in its tail.", "The rest of the states lies in shells that aren't named, such as most elements' outer s, or in no orbital, as between the atoms. Most metals' empty p shells aren't projected on, so their neighbours' counts and shares take in part of that weight.", "The empty d shell of Ba is projected on for the shares, and not for the counts.", "The d shells of Ba and La are wide enough to take in part of the neighbours' states, so their weight in the filled states and at the Fermi level can be too high.", "The f shell of La is empty in the free atom, so its count is mixed in from other states, and its weight in the filled states and at the Fermi level depends much on the projection.", "These states are calculated without spin–orbit coupling, which would split Ba 5p and Sb 5p."], "caution": "The crystal's structure or ground state is in some doubt; see the notes after the results.", "values": {"filled_shells": {"Ba 5p": {"electrons_per_atom": 6.0, "centre_eV": -12.56, "lower_mark_eV": -12.7, "upper_mark_eV": -11.9}, "La 5d": {"electrons_per_atom": 2.0, "centre_eV": null, "lower_mark_eV": null, "upper_mark_eV": -0.4}, "La 4f": {"electrons_per_atom": 0.1, "centre_eV": -0.7, "lower_mark_eV": -3.3, "upper_mark_eV": -0.1}, "Sb 5s": {"electrons_per_atom": 1.6, "centre_eV": -7.95, "lower_mark_eV": -8.5, "upper_mark_eV": -7.6}, "Sb 5p": {"electrons_per_atom": 4.0, "centre_eV": -1.12, "lower_mark_eV": -2.5, "upper_mark_eV": -0.3}}, "states_at_the_fermi_level_per_eV_per_atom": 0.56, "mean_states_per_eV_per_atom_in_ranges_from_the_fermi_level": {"−1.5 to 0 eV": 1.42, "−0.3 to 0 eV": 0.84, "0 to 0.3 eV": 0.29, "0 to 1.5 eV": 0.17}, "shares_at_the_fermi_level_percent": {"Sb 5p": 70, "La 5d": 14, "La 4f": 8, "Ba 5d": 4, "the rest": 3}, "states_at_the_fermi_level_per_eV_per_atom_of_its_element": {"Ba 5d": 0.24, "La 5d": 0.2, "La 4f": 0.11, "Sb 5s": 0.003, "Sb 5p": 0.79}}, "structure": {"cell": {"a": 4.656, "b": 6.621, "c": 23.537}, "sites": [["Ba", "2a", 0, 0, 0], ["La", "4i", 0, 0, 0.2028], ["La", "4i", 0, 0, 0.4001], ["Sb", "2d", 0.5, 0, 0.5], ["Sb", "4j", 0.5, 0, 0.1091], ["Sb", "4j", 0.5, 0, 0.3015]], "relaxed_in": "r²SCAN+rVV10", "starting_structure": "a calculated one from the Alexandria database"}, "ground_state": {"method": "r²SCAN+rVV10", "program": "our DFT code", "energy_above_hull_meV_per_atom": 75, "magnetic_order": "none"}, "notes_on_the_results": {"notes": ["Part of La 5d lies far down, among the s bands, which pull its lower mark down to −6.7 eV, and can pull its centre too, which comes out at −1.59 eV, so neither is given as a value.", "Within 1.5 eV of the Fermi level the density of states, per eV and atom and averaged over about 0.1 eV, is highest (2.58) at −1.15 eV. It stays above half of that from −1.33 to −0.48 eV. Within 1.5 eV of the Fermi level it is lowest (0.013) at +0.60 eV.", "The remaining notes are on the crystal's structure and ground state.", "Spin–orbit coupling takes the ground state's density of states at the Fermi level from 0.56 to 0.41 per eV per atom. So large a change may come from a sharp peak, and is then unreliable."]}, "run_times": {"this_property": ["Our DFT code, r²SCAN+rVV10 single point with density of states, 2 runs (10 atoms, 8×8×8 k-mesh, 15×15×15 k-mesh for the density of states): 2.6 to 3.2 min each on 16 vCPUs (Intel Xeon).", "Of these, the runs added for the analysis of the shells (methods run: r²SCAN+rVV10) used 51 vCPU-minutes.", "Of these, the runs added for the analysis of the Fermi level (methods run: r²SCAN+rVV10) used 42 vCPU-minutes.", "A calculation may also rest on runs that weren't added for it."]}}